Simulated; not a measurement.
{"formula": "Li2ZnBr4", "space_group": "Pnma", "property": "refractive index and optical absorption", "method": {"name": "r²SCAN by independent particles, moved to HSE06's gap, without excitons, local fields, phonons or spin–orbit coupling", "program": "dft", "known_error": "In our tests on 54 crystals with direct gaps over 1.2 eV, it missed the refractive index measured below the gap by 3% on average, while Abbe numbers were about a quarter too high, and absorption near the edge was often only half the measured."}, "notes": ["The onsets rest on HSE06's gap, which is too narrow in such halides, and leave out excitons, which lower a real edge and so take back part of that error. In our tests on five, that gap lay from 1.5 eV under the measured edge of absorption to 0.3 above it.", "The remaining notes are on the crystal's structure and ground state.", "The gap of a halide in r²SCAN is typically 25 to 35% too narrow, by our tests."], "caution": "Some of these results are doubtful; see the notes after them.", "values": {"refractive_index_at_long_wavelengths": 1.82, "electronic_permittivity": 3.32, "refractive_index_at_589_nm": 1.86, "refractive_index_at_589_nm_by_polarisation": {"along a": 1.85, "along b": 1.85, "along c": 1.88}, "birefringence_at_long_wavelengths": 0.031, "birefringence_at_589_nm": 0.034, "abbe_number": 34, "onset_of_direct_absorption_at_1_per_μm_eV": 5.18, "onset_above_band_gap_eV": 0.03, "onset_of_direct_absorption_at_10_per_μm_eV": 5.66, "direct_absorption_at_589_nm_per_μm": 0, "efficiency_of_an_ideal_solar_cell_0.5_μm_thick_by_direct_absorption_percent": 0.0}, "structure": {"cell": {"a": 13.609, "b": 7.878, "c": 6.465}, "sites": [["Li", "4a", 0, 0, 0], ["Li", "4c", 0.2335, 0.25, 0.5017], ["Zn", "4c", 0.4127, 0.25, 0.0909], ["Br", "4c", 0.0749, 0.25, 0.2505], ["Br", "4c", 0.4109, 0.25, 0.7228], ["Br", "8d", 0.1662, 0.5076, 0.7515]], "relaxed_in": "r²SCAN", "starting_structure": "a measured one from the Crystallography Open Database"}, "ground_state": {"method": "r²SCAN", "program": "dft", "energy_above_hull_meV_per_atom": 3, "magnetic_order": "none"}, "notes_on_the_results": {"notes": ["Every transition is moved up by 0.64 eV, which makes the least direct gap 5.15 eV, as in HSE06. That is also its band gap.", "The transition across r²SCAN's least direct gap, at Γ, is allowed: its Kane energy 2|p|²/m is 5.04 eV, as a mean over polarisations (7.6 along a, 7.6 along b and 0.00 along c). That is summed over the 2 transitions within about 0.03 eV of the lowest. Another strong transition lies only 0.09 eV higher, and isn't counted.", "Some polarisation reaches 1 per μm at 5.16 eV, and at 5.24 eV all of them do, a spread of 0.09 eV. By axis, it is first reached at 5.16 eV along a, 5.18 eV along b and 5.24 eV along c.", "Up to 12 eV, the mean ε₂, smoothed, has peaks of 3.3 at 6.6 eV, 5.9 at 8.7 eV and 5.9 at 10.6 eV.", "Spin–orbit coupling, which is left out, narrows the least direct gap by 0.17 eV, and may move the onsets by as much."]}, "run_times": {"this_property": ["HSE06 single point with band energies (28 atoms, 8 k-points, bands at 4 k-points): 36 s on 16 vCPUs (AMD EPYC).", "r²SCAN single point with independent-particle optics, 2 runs (28 atoms, 24 k-points): 39 s (1 k-point for the optics, 72 empty bands) and 12 min (126 empty bands) on 4 vCPUs (AMD EPYC).", "Together these used 60 vCPU-minutes."]}}